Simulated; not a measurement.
{"formula": "CsRb2InCl6", "space_group": "P2_1/c", "property": "Bader charges", "method": {"name": "r²SCAN+rVV10, with Bader's analysis of the density", "program": "our DFT code", "known_error": "In our tests on over 100 crystals, our DFT code's and VASP's mean charges of an element differed by 0.01 e in the median, and by about 0.3 e at most, in perchlorates, where our DFT code's match a calculation with all the electrons."}, "notes": ["A Bader charge is not an oxidation state: in a salt it's usually smaller, and in an alloy it also counts how the atoms share the space.", "Our own script averages the atoms' charges, and gives any maximum of the density on a bond between two like atoms of a non-metal or metalloid to those atoms.", "The remaining notes are on the crystal's structure and ground state.", "The gap of a halide in r²SCAN+rVV10 is typically 25 to 35% too narrow, by our tests."], "structure": {"cell": {"a": 7.54, "b": 8.299, "c": 12.538, "beta": 122.55}, "sites": [["Cs", "2a", 0, 0, 0], ["Rb", "4e", 0.207, 0.0765, 0.7411], ["In", "2d", 0.5, 0, 0.5], ["Cl", "4e", 0.1811, 0.1595, 0.4551], ["Cl", "4e", 0.2704, 0.7478, 0.4096], ["Cl", "4e", 0.4281, 0.0756, 0.286]], "relaxed_in": "r²SCAN+rVV10", "starting_structure": "a calculated one from the Alexandria database"}, "values": {"mean_charges_e": {"Cs": 0.87, "Rb": 0.87, "In": 1.76, "Cl": -0.73}, "mean_basin_volumes_Å3": {"Cs": 38.6, "Rb": 28.7, "In": 13.6, "Cl": 35.2}}, "ground_state": {"method": "r²SCAN+rVV10", "program": "our DFT code", "energy_above_hull_meV_per_atom": 44, "magnetic_order": "none"}, "notes_on_the_results": {"notes": ["The basins leave out 3% of the cell, where the density is under 0.001 electrons per bohr³."]}, "run_times": {"this_property": ["Our DFT code, r²SCAN+rVV10 single point with Bader charges (20 atoms, 60 k-points): 21 s on 16 vCPUs (Intel Xeon)."]}}